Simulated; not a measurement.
{"film": "amorphous In–W oxide (In:W = 5:1)", "defect": "one added H", "series": "Added H atoms in amorphous In–W oxide (In:W = 5:1), from site to site", "method": "Plane-wave PAW DFT in our DFT code, at the one k-point (¼, ¼, ¼) and at the film's own fixed lattice. r²SCAN found the structures, with the middle of a smooth cutoff at 330 eV in the searches and then at 540 eV. HSE06, DD-PBE0 and HISS are single points at those structures, at 510 eV. DD-PBE0 has 1/ε∞ = 0.258 of exact exchange, by the film's calculated ε∞, and HISS is a double range-separated hybrid. An even number of electrons was relaxed without spin, and then tested for a lower magnetic state in r²SCAN, but in the hybrids' single points only at saddles with a narrow gap, and where W has about a fifth or more of r²SCAN's highest filled level. \"HSE06, relaxed\" is no single point, but has each structure converged again in HSE06. At each charge DFT relaxed starting structures about the site, and for a full shell that stayed there a learned potential proposed more. The lowest form at the site was taken, which needn't be the lowest in the cell. Where hops were searched, it then settled, step by step, into any lower minimum that it reaches with its electrons kept, either over less than 0.2 eV or, if that minimum is no hop away, by a way no higher than its lowest hop. Values are for the settled form unless they say otherwise. No search was made for single electrons on one or two W ions, which r²SCAN may not hold. H was searched throughout one sphere, of radius 3.5 Å about an O, so its forms lie at different places. At +1 it's a hydroxyl. At −1 it was searched as H⁻ on metal, and separately as a hydroxyl beside two electrons that metals trap within 4.2 Å of the H, and a level takes the lower of those in each method unless it says otherwise. That second search mostly began by drawing two metals together as the O between them made way, or by making room for a lone pair on any Sn, Sb or Ge. It had no learned potential, hops or settling, so how fast its form arises is unknown, and charge 0 wasn't started from it. A formation energy has the Fermi level at the conduction edge, counts O from ½O₂ and H from ½H₂ at rest, and has Kumagai and Oba's correction for a charge's images. A level (q/q′) is the Fermi level at which those charges tie. Levels are counted from the same method's conduction edge in the perfect cell, with its atoms at rest, so a negative one is in the gap and a positive one in the band. That edge is at Γ, from a 2×2×2 mesh. Electrons that spread over more than a quarter of the atoms are the band's, and give no value. Atoms' shares and charges, lengths and harmonic wavenumbers are r²SCAN's. A free energy adds the ideal gas and three modes for each atom that comes or goes, and no other change in the film's vibrations or edges. To see whether the glass itself had relaxed, each full shell's form was undone, with any missing O put back in the best of up to 25 holes. A form one hop away wasn't, and may include such a gain. It's the end of one of the lowest few hops, and others may end lower. A metal counts as bonded to O and to H within 2.65 and 2.45 Å for In and 2.55 and 2.25 Å for W. A bond to O is broken or made if it passes that by 0.15 Å on both sides. Coordinates are in Å from the O, the vacant site, the H or the middle of two H.", "film's_making": "The film is modelled by 6 cubic and periodic cells of 165 atoms, with no surface and no hydrogen of their own. They're fully oxidised (In at +3, W at +6), so no cation dopes them, and they have no carriers. A learned potential cooled each from a melt, at 30 K/ps from 1,900 to 700 K, at no pressure. Its cations began mixed at random, and cells so small can't show whether they would separate. r²SCAN relaxed the cells to zero pressure, though a cube keeps a shear stress, mostly of 1 to 2 GPa, and aged them: it put a vacancy (neutral, and +2) or a proton at each O, or a hydride beside each metal atom, relaxed, undid that and relaxed again, and kept forms that were over 0.04 eV lower with no O–O or metal–metal bond. A wider search can still find lower ones. A sputtered or ALD film isn't made so, and its structure may differ.", "known_errors": "A random sample of defects was repeated, across some tens of amorphous oxides of In or Sn with various other cations. At the same structures, 34 r²SCAN levels differed in VASP by 0.03 eV, and 70 formation energies by 0.05 (root mean squares; 2 and 4% of the gap). From each method's conduction edge, 136 levels lay on average 0.53 eV higher in r²SCAN than in the RPA with G₀W₀'s edge, and 0.38 higher in HSE06 (20 and 14% of G₀W₀'s gap). DD-PBE0's and HISS's differed from the RPA's by 2 and 4% of it (root mean squares), though their gaps are 19 and 23% wider. None of those was a one-electron level, or that of a hydroxyl's own search. At 16 sites in ten oxides with other cations than In, Ga and Zn, about 50% more starts were added to r²SCAN's search for a hydroxyl at −1. Fourteen kept their energy within 0.05 eV. One came out 0.09 eV higher, and one 0.74 lower, which lowers its level by about a third of r²SCAN's gap. The following tests are of the same methods in amorphous In–Ga–Zn oxides. At 34 sites r²SCAN's search was repeated with twice the effort and another seed. Of their 60 forms, 49 kept their energy within 0.05 eV. Seven came out lower, by up to 0.4 eV (about 30% of r²SCAN's gap), and four higher, by up to 0.75. Forms in five compositions were relaxed again in cells eight times as large, in r²SCAN at the lower cutoff and with no new search. Some bare vacancies then gave their electrons to the band, and fell by 0.4 to 1.5 eV (30% of r²SCAN's gap or more), so the small cell can hold forms that a film wouldn't. They were all three neutral ones whose filled level lay within 0.3 eV of the conduction edge, three of 13 from there to 0.7, and seven of nine at +1 within 0.6, but none of 13 deeper forms. With electrons kept at the defect, 39 levels moved by 0.05 eV (root mean square; 4% of that gap), and 81 formation energies by 0.06, but 20 others, in which more than five atoms move over 0.5 Å, by 0.18 (15%). Those tests were made before the hydroxyl was searched at −1. With about twice the starts its energy stayed within 0.05 eV at 17 of 24 sites, fell at six, by up to 0.3 eV (about 25% of r²SCAN's gap), and rose at one, by 0.4. A site then also starts from the whole cell's other minima, which lowered about one in eight, by a median of 0.3 eV and up to 1.2. Others may be missed by as much. In cells eight times as large, 20 forms with two electrons trapped beside one H were relaxed again too. Five of the nine whose filled level lay over r²SCAN's conduction edge or within 0.3 eV of it gave them to the band, but none of 11 deeper ones. With their electrons kept, their levels moved by 0.05 eV (root mean square; 3% of r²SCAN's gap). With the hydroxyl, 13 r²SCAN levels differed in VASP by 0.02 eV (2% of the gap), and 11 lay on average 0.57 eV over the RPA's, HSE06's 0.36 over, DD-PBE0's 0.04 under and HISS's 0.06 over (19, 12, 1 and 2% of G₀W₀'s gap). The correction for images puts its whole charge at the H, which by a model of two point charges lowers its level by about 0.02 eV.", "lab_check": "Nothing that this method gives for defects in this film has been checked against measurements. Against six measured amorphous oxides with Sn or Mg, HSE06's gaps were on average 31% too narrow, and HISS's and DD-PBE0's 12 and 15% off (root mean squares). What follows is of the same method in oxides of In, Ga and Zn alone. We found no measured thermodynamic level or formation energy of this defect in an amorphous film, so those and their trends with composition are unchecked. r²SCAN and HSE06 make H a shallow donor in crystalline ZnO, In₂O₃ and β-Ga₂O₃, as H or muonium is observed to be, while DD-PBE0 and HISS put its (+1/−1) level 0.3 eV under β-Ga₂O₃'s conduction edge. In dense amorphous InGaZnO₄ each method makes the lowest H⁺ stabler than the lowest H⁻ up to the conduction edge, in all eight cells, and in HSE06 no neutral atom was stable at any of 58 sites, as measured carriers and muons imply. A hydroxyl beside two trapped electrons, which was searched after that check, is stabler than the cell's lowest H⁺ at the edge in one of them in DD-PBE0 and HISS, and in none in r²SCAN or HSE06. With no bar set, H⁻'s filled level there (at the 50 or so sites where it stood out from the valence band) was on average 27% shallower in HSE06 than a measured state that grows with H but may be OH's, and 3 to 6% deeper in HISS and DD-PBE0. Five of hydrogen's harmonic wavenumbers in crystalline ZnO and In₂O₃ were 5.3% from measured ones in r²SCAN (root mean square, with the stretches' anharmonicity taken out), which just misses our bar of 5%. HSE06's gap of amorphous InGaZnO₄ is 21% under measured ones, and DD-PBE0's and HISS's are 8 to 9% over.", "cell": {"atoms": "In50 W10 O105", "side_Å": 13.28, "film's_density_g/cm³": 6.73}, "site": "cell 2, site 68, an O that was chosen at random, apart from its cell's others", "cell's_gap_eV": {"r²SCAN": 1.9, "HSE06": 2.92, "DD-PBE0": 3.71, "HISS": 3.85, "HSE06, relaxed": 2.99}, "calculated_static_permittivity_in_the_correction": 15.1, "charges": [{"charge": "+1", "starting_structures": "54, of which 12 went to another place or bonding", "hydrogen_is": "a hydroxyl", "hydrogen": [{"nearest_O_Å": 0.976, "next_O_Å": 1.86, "between_those_O_Å": 2.79, "nearest_O's_metals": "In at 2.19 Å (6 O), In at 2.24 Å (5 O), In at 2.35 Å (6 O)", "Bader_charge_e": 0.61}], "from_the_chosen_site_Å": 2.03, "film's_change": {"furthest_move": "In by 0.42 Å"}, "atoms_within_3.5_Å_xyz": "H 0.00 0.00 0.00; O 0.96 0.13 0.11; O -1.78 0.48 -0.27; O -0.31 -0.32 -2.49; W -1.47 0.94 -1.93; In 1.56 -0.88 1.97; In 1.48 2.34 -0.51; In 2.45 -0.80 -1.29; O -0.01 0.24 2.88; O -0.42 2.37 -1.65; O 2.37 -2.33 0.32; In -1.23 1.86 2.61; O -2.34 -2.46 0.52; O 0.04 3.28 1.05; O 2.84 1.19 -1.65", "H's_wavenumbers_cm⁻¹": [3505, 999, 777], "formation_energy_eV": {"r²SCAN": -0.48, "HSE06": -0.31, "DD-PBE0": 0.04, "HISS": 0.01, "HSE06, relaxed": -0.28}, "of_which_the_images'_correction_in_r²SCAN_eV": 0.09, "to_add_for_a_free_energy_eV": {"for its H, against 0.05 bar of H₂": {"100 °C": 0.44}}}, {"charge": "0", "searched_without": "any start from the hydroxyl beside trapped electrons, which with one electron may be a form too, and the lowest", "starting_structures": "2, of which 2 gave electrons to the conduction band", "no_form": "r²SCAN found none here, and the hybrids weren't tried."}, {"charge": "−1", "searched_as": "H⁻ on metal", "starting_structures": "45, of which 3 went to another place or bonding and 5 gave electrons to the conduction band", "hydrogen_is": "H on metal", "hydrogen": [{"nearest_O_Å": 2.613, "its_metals": "In at 1.84 Å (4 O), In at 1.98 Å (4 O)", "Bader_charge_e": -0.45}], "from_the_chosen_site_Å": 2.75, "film's_change": {"furthest_move": "In by 0.99 Å", "move_over_0.5_Å": "1 In and 1 O", "bonds_broken": "1 In–O"}, "atoms_within_3.5_Å_xyz": "H 0.00 0.00 0.00; In 1.07 0.81 1.25; In -1.52 -0.69 -1.07; O -2.31 -0.94 0.77; O 1.55 2.25 -0.11; O -1.34 2.40 0.05; O 0.03 -2.79 0.16; O -0.10 -1.36 -2.49; O 0.80 -0.78 2.62; O 2.80 -0.45 0.40; O 0.15 1.69 -2.37; In -0.91 -2.02 1.93; O -2.48 0.93 -2.07; W -0.89 2.89 -1.58; In 1.26 -2.73 -1.70", "H's_wavenumbers_cm⁻¹": [1600, 698, 628], "highest_filled_Kohn–Sham_level_with_over_8%_on_H,_where_near_or_over_the_valence_edge_eV": {"HSE06": -2.64, "DD-PBE0": -3.41, "HISS": -3.43, "HSE06, relaxed": -2.67}, "formation_energy_eV": {"r²SCAN": 0.97, "HSE06": 0.86, "DD-PBE0": 0.5, "HISS": 0.57, "HSE06, relaxed": 0.8}, "of_which_the_images'_correction_in_r²SCAN_eV": 0.07, "to_add_for_a_free_energy_eV": {"for its H, against 0.05 bar of H₂": {"100 °C": 0.3}}}, {"charge": "−1", "searched_as": "a hydroxyl beside two trapped electrons", "starting_structures": "90, of which 17 gave electrons to the conduction band, 21 went to another place or bonding and 7 trapped their charge elsewhere in the film. The structure given was relaxed from a minimum of another search in this cell", "hydrogen_is": "a hydroxyl", "hydrogen": [{"nearest_O_Å": 0.973, "next_O_Å": 2.06, "between_those_O_Å": 2.77, "nearest_O's_metals": "In at 2.19 Å (6 O), In at 2.28 Å (5 O), In at 2.36 Å (5 O)", "Bader_charge_e": 0.6}], "trapped_electrons": {"of_the_highest_filled_level": "In with 3 O has 20% (and gains 0.60 e), In with 5 O has 16% (and gains 0.49 e)", "closest_of_those_metals": "In–In at 2.80 Å, against 3.55 in the perfect film"}, "from_the_chosen_site_Å": 2.97, "film's_change": {"furthest_move": "O by 2.37 Å", "move_over_0.5_Å": "5 O, 2 In and 1 W", "bonds_broken": "4 In–O", "bonds_made": "4 In–O"}, "atoms_within_3.5_Å_xyz": "H 0.00 0.00 0.00; O -0.67 -0.55 0.44; O 1.96 0.33 0.55; O 0.77 -0.22 -1.95; O -0.15 2.26 0.59; In -1.01 -1.84 -1.41; In -2.15 0.94 1.05; W 1.38 1.76 1.47; In 0.49 -2.29 1.53; In 2.64 -0.96 -1.14; O -2.50 1.59 -1.02; O 1.90 -2.55 0.06; O -0.82 -3.21 0.24", "H's_wavenumbers_cm⁻¹": [3598, 985, 745], "trapped_electrons'_Kohn–Sham_level_eV": {"r²SCAN": -1.13, "HSE06": -1.73, "DD-PBE0": -2.47, "HISS": -2.24, "HSE06, relaxed": -1.79}, "formation_energy_eV": {"r²SCAN": 0.36, "HSE06": 0.18, "DD-PBE0": -0.17, "HISS": -0.02, "HSE06, relaxed": 0.13}, "of_which_the_images'_correction_in_r²SCAN_eV": 0.03, "relaxed_at_+1,_in_r²SCAN_at_the_lower_cutoff": {"over_the_form_given_at_+1_eV": 1.2, "film's_furthest_atom_from_its_first_place_Å": 2.41}}], "level_(+1/−1)_from_the_conduction_edge_eV": {"r²SCAN": 0.42, "HSE06": 0.24, "DD-PBE0": -0.11, "HISS": -0.02, "HSE06, relaxed": 0.21}, "that_level_with_each_form_at_−1_eV": {"searched as H⁻ on metal": {"r²SCAN": 0.73, "HSE06": 0.59, "DD-PBE0": 0.23, "HISS": 0.28, "HSE06, relaxed": 0.54}, "searched as a hydroxyl beside two trapped electrons": {"r²SCAN": 0.42, "HSE06": 0.24, "DD-PBE0": -0.11, "HISS": -0.02, "HSE06, relaxed": 0.21}}, "stable_charge_at_the_conduction_edge,_before_any_hop": {"r²SCAN": "+1", "HSE06": "+1", "DD-PBE0": "−1", "HSE06, relaxed": "+1"}, "those_methods_agree_on_it": false, "repeats": [{"method": "Exact exchange with RPA correlation in our DFT code, on r²SCAN's orbitals, with a screening cutoff of 200 eV and at the same k-point and structures. The program warns of so coarse a mesh, but in one InGaZnO₄ cell a 2×2×2 one moved a level and two barriers by under 0.01 eV (about 1% of a barrier). The gap and the edge are G₀W₀'s, on r²SCAN, with a 2×2×2 mesh and a screening cutoff of 100 eV, and the images' correction is r²SCAN's.", "cell's_gap_eV": 3.18, "level_(+1/−1)_with_the_first_form_at_−1,_from_the_conduction_edge_eV": 0.15}], "notes": ["In the second form at −1, the film doesn't go back once the defect is undone, but in r²SCAN stays 1.15 eV over where it began."], "note_on_the_runs": "A run of rough relaxations has up to four, with the time of all and the steps of the longest.", "run_times": ["rough r²SCAN relaxations of a search, in our DFT code, 57 runs (165 to 166 atoms): 97 to 3,532 s each on 4 vCPUs (AMD EPYC, Intel Xeon).", "relaxations with a learned potential, and not DFT, 2 runs (166 atoms): 7 to 8 s each on one shared H100.", "r²SCAN relaxation and single point, in our DFT code, 5 runs (165 to 166 atoms): 243 to 990 s each on 8 vCPUs (AMD EPYC, Intel Xeon).", "single points in HSE06, DD-PBE0, HISS, with the search for lower states, in our DFT code, 4 runs (165 to 166 atoms): 47 to 63 s each on one H100.", "HSE06 relaxation and single point, in our DFT code, 4 runs (165 to 166 atoms): 25 to 40 s each on one H100.", "r²SCAN force constants by finite differences, in our DFT code, 3 runs (166 atoms): 273 to 517 s each on 8 vCPUs (AMD EPYC, Intel Xeon).", "the molecule H₂ in each method, in our DFT code (2 atoms): 44 s on one H200.", "single point with r²SCAN, then GW, in our DFT code (165 atoms): 42 s on one H100.", "single point with r²SCAN, then the RPA, in our DFT code, 2 runs (166 atoms): 339 to 345 s each on one H100.", "single points in r²SCAN, HSE06, DD-PBE0, HISS, with the search for lower states, in our DFT code (165 atoms): 144 s on one H100.", "single points in HSE06, with the search for lower states, in our DFT code (165 atoms): 43 s on one H100."]}